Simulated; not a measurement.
{"formula": "Hf2PdPt9", "space_group": "P4/mmm", "property": "optical response and colour of a metal", "method": {"name": "r²SCAN", "program": "dft", "known_error": "In our tests on 21 metals, its reflectance near 633 nm missed the measured one by 4 percentage points in the median, but by 19 to 28 in copper, TiN and AuAl₂, and in an earlier test by 38 in VN."}, "notes": ["The spectrum is that of independent particles, without local fields or spin–orbit coupling. The free electrons' damping isn't calculated, but taken as 0.1 eV. The transitions between bands are smeared by 0.1 eV, and their lifetimes, which would smooth peaks and dips, are left out.", "A reflectance is a flat surface's at normal incidence, and the colour is that of its mirror reflection in daylight. They and ε are means over polarisations. The film is free-standing and has that mean ε, and the sunlight is AM1.5G. The sphere is far smaller than the wavelength, and a value for a range is a mean over photon energy.", "The lowest plasmon is taken as the first energy at which ε₁ rises through zero with an ε₂ under 2, or under 5 if that zero is sharp."], "values": {"unscreened_plasma_energy_of_free_electrons_eV": 4.12, "least_unscreened_plasma_energy_over_polarisations_eV": 2.99, "polarisation_of_plasmon_and_onset": "across c", "lowest_plasmon_eV": null, "interband_onset_eV": null, "reflectance_percent": {"450 nm": 55, "550 nm": 62, "633 nm": 63, "650 nm": 62}, "permittivity_at_633_nm": {"ε1": 0.77, "ε2": 38}, "interband_ε2": {"0.5 eV": 79, "0.75 eV": 38, "1 eV": 30, "1.25 eV": 27, "1.5 eV": 31, "2 eV": 36, "3 eV": 17, "5 eV": 11}, "colour_CIELAB": {"L*": 83, "a*": -2, "b*": 5, "C*": 6}, "sunlight_absorbed_by_an_opaque_piece_percent": 39, "daylight_through_a_10_nm_film_percent": 14, "width_of_hyperbolic_range_eV": 0.0, "absorption_of_a_small_sphere_in_water_um2_per_um3": {"400 to 700 nm": 12, "700 to 1350 nm": 4.2}, "mean_interband_ε2_from_800_to_2500_nm": 36}, "structure": {"cell": {"a": 3.984, "c": 11.941}, "sites": [["Hf", "2g", 0, 0, 0.3275], ["Pd", "1a", 0, 0, 0], ["Pt", "1c", 0.5, 0.5, 0], ["Pt", "2e", 0, 0.5, 0.5], ["Pt", "2h", 0.5, 0.5, 0.3338], ["Pt", "4i", 0, 0.5, 0.1674]], "relaxed_in": "r²SCAN", "starting_structure": "a calculated one from the Alexandria database"}, "ground_state": {"method": "r²SCAN", "program": "dft", "energy_above_hull_meV_per_atom": 5, "magnetic_order": "none"}, "notes_on_the_results": {"notes": ["The free electrons' plasma energy is 4.12 eV (4.6 across c and 3.0 along c). The plasmon is given for light polarised across c, where the crystal conducts best. That polarisation's ε₁ first rises through zero at 1.29 eV, but with an ε₂ of 25 that is too damped to count as a plasmon. That polarisation has no plasmon up to 24 eV.", "Up to 8 eV, the mean ε₂ of the transitions between bands has a local peak of 39 at 1.9 eV. For light polarised across c, the ε₂ of the transitions between bands is already over 1 at 0.3 eV, the lowest energy that is looked at, so no onset is given.", "At 633 nm, depending on the polarisation, it reflects 61% across c and 67% along c, a contrast of 6 points.", "The absorption of a small sphere of it in water has no strong, clear peak between 0.5 and 5 eV, but rises to 50 μm² per μm³ by 5 eV. The sphere's plasmon needs ε₁ near −3.5 and a small ε₂.", "From 0.57 eV to 1.29 eV, ε₁ is negative for one polarisation and positive for another, and that is the widest of several such stretches. But to count as hyperbolic it has to be larger in size than ε₂ in both, and no such range is 0.05 eV wide. Within that stretch it comes nearest at 0.97 eV, where ε is −17 + 30i across c and 19 + 36i along c."]}, "run_times": {"this_property": ["r²SCAN single point with independent-particle optics (12 atoms, 324 k-points, 162-point k-mesh for the optics, 236 bands, k·p interpolation between the k-points): 2.7 min on 4 vCPUs (Intel Xeon)."]}}